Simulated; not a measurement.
{"formula": "CsRb2EuF6", "space_group": "C2/m", "property": "refractive index and optical absorption", "method": {"name": "r²SCAN by independent particles, moved to HSE06's gap, without excitons, local fields, phonons or spin–orbit coupling", "program": "dft", "known_error": "We have no test on magnets, and in our tests on 54 other crystals with direct gaps over 1.2 eV, it missed the refractive index measured below the gap by 3% on average."}, "notes": ["Spin–orbit coupling, which is left out, splits a partly filled f shell, and may change the gap and this spectrum markedly.", "The onsets share the error of HSE06's gap. We have no test on trivalent europium, whose empty 4f level may set the gap, and in our tests on three chalcogenides of divalent europium, whose gaps start from 4f levels, HSE06 was 1 to 1.5 eV narrower than the measured gap.", "Coordinates of k are in the reciprocal axes of the conventional cell.", "The remaining notes are on the crystal's structure and ground state.", "r²SCAN puts Eu's filled 4f levels too high, which narrows the gap of a compound of divalent Eu or closes it, and its volume can be 5% too small. It also binds trivalent Eu too weakly, by about 0.6 eV for each Eu atom beyond its usual error, in our test against measurement.", "Beside the open 4f shell of trivalent Ce, Eu or Yb, the gap in r²SCAN usually opens at the 4f levels, and was 4 to 8 times too narrow in our tests on five oxides.", "r²SCAN can choose the wrong magnetic order, or give one to a crystal that really has none."], "caution": "Some of these results are doubtful; see the notes after them.", "structure": {"cell": {"a": 11.667, "b": 6.849, "c": 6.877, "beta": 122.86}, "sites": [["Cs", "2a", 0, 0, 0], ["Rb", "4i", 0.2454, 0, 0.7168], ["Eu", "2d", 0, 0.5, 0.5], ["F", "4i", 0.2981, 0, 0.1631], ["F", "8j", 0.0819, 0.2717, 0.375]], "relaxed_in": "r²SCAN", "starting_structure": "a calculated one from the Alexandria database"}, "values": {"refractive_index_at_long_wavelengths": 1.38, "electronic_permittivity": 1.92, "refractive_index_at_589_nm": 1.39, "birefringence_at_long_wavelengths": 0.003, "birefringence_at_589_nm": 0.004, "abbe_number": 120, "onset_of_direct_absorption_at_1_per_μm_eV": 7.13, "onset_above_band_gap_eV": 1.91, "onset_of_direct_absorption_at_10_per_μm_eV": 8.16, "direct_absorption_at_589_nm_per_μm": 0, "efficiency_of_an_ideal_solar_cell_0.5_μm_thick_by_direct_absorption_percent": 0.0}, "ground_state": {"method": "r²SCAN", "program": "dft", "energy_above_hull_meV_per_atom": 42, "magnetic_order": "ferromagnetic", "kind_of_order_is_decided_in_this_method": false}, "notes_on_the_results": {"notes": ["Every transition is moved up by 4.25 eV, which makes the least direct gap 5.23 eV, as in HSE06. That is also its band gap, to within 0.02 eV.", "The transition across r²SCAN's least direct gap, at a point near k = (0.5, 0, −0.4), is forbidden or nearly so: its Kane energy 2|p|²/m is under 0.01 eV. No transition at that point up to 3.0 eV higher has a mean Kane energy of 1 eV.", "Direct absorption that is under 1 per μm, but can still matter in a thick piece, begins at the least direct gap of 5.23 eV.", "Some polarisation reaches 1 per μm at 5.26 eV, and each has done so by 7.17 eV. But they don't all reach it at once until 7.48 eV.", "Up to 12 eV, the mean ε₂, smoothed by 0.1 eV, has a peak of 0.35 at 8.2 eV.", "The shift exceeds the gap that it corrects, so the strength of the absorption near the edge is uncertain. Where that absorption is strong, the index is uncertain too, even at long wavelengths. In a magnet one shift for all transitions is crude, and those within an ion's own shell, which colour many such crystals, are missing. r²SCAN misplaces the f levels of Eu, so the transitions from or to them are unreliable.", "The remaining notes are on the crystal's structure and ground state.", "Its Eu has a moment of about 6 μB, which marks it as trivalent, or nearly so. The real trivalent ion has no moment in its ground state, since its orbital moment, which is left out here, cancels its spin. r²SCAN also puts its one empty majority-spin 4f level at or just above the Fermi level, which closes any real gap or makes it far too narrow.", "The magnetic order is undecided, since the lowest states are too close to rank with confidence."]}, "run_times": {"this_property": ["HSE06 single point with band energies (10 atoms, 3×3×3 k-mesh, bands at 7 k-points, spin-polarised): 23 s on 16 vCPUs (Intel Xeon).", "r²SCAN single point with independent-particle optics (10 atoms, 180 k-points, 90-point k-mesh for the optics, 102 bands, k·p interpolation between the k-points, spin-polarised): 39 s on 16 vCPUs (Intel Xeon).", "r²SCAN single point with independent-particle optics (10 atoms, 180 k-points, 1 k-point for the optics, 28 empty bands, spin-polarised): 47 s on 16 vCPUs (Intel Xeon).", "Together these used 29 vCPU-minutes."]}}